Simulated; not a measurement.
{"step": "AlH(N(CH3)2)* → AlH* + N(CH3)2*", "face": "NiAl(100)", "about": "Part of a network of reactions for the thermal atomic layer deposition of NiAl on itself. The slab was cut from the crystal at rev-vdW-DF2's lattice (a = 2.881 Å), and is 8.6 Å thick, with its lowest 57% of atoms held and Al outermost. In rev-vdW-DF2 its surface energy is 26% above that of the lowest face that was tried, (110), at chemical potentials midway between those of the film's equilibria with its two neighbouring solids. In rev-vdW-DF2's tests of this slab with Cl, CO and an adatom, a finer k-mesh than the energies' moved an energy of adsorption by up to 0.02 eV (1.4%), a wider cell (where the site was the same) by 0.007 eV (0.4%), and more held layers by 0.03 eV (1.9%), where the percentages are of those energies' mean size.", "method": "Plane-wave PAW DFT in our DFT code. rev-vdW-DF2 made the structures and vibrations, from starts that learned potentials proposed, and r²SCAN+rVV10, optB88-vdW and RPBE are single points on those structures. optB88-vdW is close kin to rev-vdW-DF2, so their agreement shows little, and RPBE has no dispersion, so it binds large fragments too weakly. A star marks what is adsorbed. Each fragment is alone in its cell on a clean face, where a film that grows is crowded and rough. Energies are electronic, with no zero-point energy unless they say so. The slab is Al48Ni36, with its lowest 48 atoms held, in a cell of 1.00 nm² by 25 Å, with a dipole correction. Its k-mesh is 2×2 shifted for structures and 3×3 shifted for energies, which are extrapolated from a Gaussian smearing of 0.2 eV. Each energy had a search for lower electronic states. rev-vdW-DF2's also tested for a magnet, and the other methods have spin only where it found one. Wavenumbers are with the slab held still, so by the reduced mass the stretch of a bond to one of its atoms is too low, by up to about half where that atom is much the lighter. Reactants and products are each at their lowest found, and apart, from runs that aren't among those timed here. Atoms count as bonded within 1.22 times the sum of their covalent radii plus 0.1 Å, and hollows of different stacking aren't told apart.", "search": "The learned potential PET-MAD began 18 scans and 40 guesses with the bonds half made, and refined the lowest, which it also tried at 24 other places. Another learned potential climbed from 32 copies of the lowest tops. DFT tried 3 of the lowest paths, and a lower one may exist. Moves between sites and conformers are taken to be faster than the step. One calculator jumped between all these structures, which is the likely cause of any warning on its trajectory's energy.", "known_errors": ["Against 15 barriers of small molecules on Ru, Rh, Ir and NiAl, derived from measurements (three are those of functionals that match molecular beams, one of them RPBE), the mean absolute error was 0.41 eV (46% of the mean size) in rev-vdW-DF2, 0.50 (55%) in r²SCAN+rVV10, 0.35 (39%) in optB88-vdW and 0.16 (18%) in RPBE. On average rev-vdW-DF2 put the 7 from the gas 0.56 eV (77%) too low, the 5 splittings on the surface 0.29 eV (31%) too low and the 3 recombinations 0.28 eV (22%) too high. In rev-vdW-DF2, 29 differences between them of over 0.2 eV (0.87 on average) were 58% off, and 86% had the right sign. So rev-vdW-DF2 missed our pass mark (0.2 eV and 25%, with differences under 50% off and 85% right in sign). RPBE met it. Trends between faces are barely tested. No measured case had a halogen, a precursor or a large ligand, or was on Mo or a silicide.", "In all 26 whole reactions that were checked against tabulated enthalpies (of metal halides, carbonyls and RuO₄), all four methods put the way from the gaseous precursor to the film too far uphill, by a mean 1.6 to 1.9 eV a molecule (47% to 57% of the mean size). Their spread doesn't show this error, and how it's shared among the steps is unknown.", "A random 162 steps were searched again on PET-MAD alone, about three times as hard and from another seed. In rev-vdW-DF2 its top was over 0.1 eV lower (about 14% of a typical barrier) in 24, and that much higher in 11. Only 10 of the lower ones were converged saddles that lead to the products, and those were at most 0.5 eV lower.", "As a test of the program alone, VASP made r²SCAN+rVV10 single points on the same structures for 1099 steps of smaller fragments without spin. Its barriers differed from our DFT code's by a mean 0.004 eV (0.6% of their mean size), and by at most 0.03."], "outcome": "The top is a saddle that was converged on DFT's forces, with a negative curvature along its mode. DFT relaxations from its two sides gave the structures before and after it. Those could stop at 0.05 eV/Å, so either may be a shelf and no true minimum.", "top_above_the_reactants_eV": {"rev-vdW-DF2": 0.72, "r²SCAN+rVV10": 0.86, "optB88-vdW": 0.7, "RPBE": 0.67, "range": "0.19 eV, 26% of their mean size (0.16 eV without RPBE)"}, "reaction_energy_eV": {"rev-vdW-DF2": -0.25, "r²SCAN+rVV10": -0.2, "optB88-vdW": -0.3, "RPBE": -0.48, "range": "0.28 eV, 91% of their mean size (0.10 eV without RPBE)", "signs": "agree"}, "rates": {"about": "By transition-state theory, at kT/h over the highest in free energy of the top and the two sides, with no tunnelling, diffusion or count of equivalent paths. Where two fragments meet, a constant is per site, and is to be multiplied by both coverages. The adsorbate's atoms vibrate harmonically on a rigid slab, with imaginary modes and those under 50 cm⁻¹ raised to that, which understates the entropy of what is loosely bound.", "°C": [200, 300, 400], "forward": {"rev-vdW-DF2_zero_point_change_to_the_top_eV": -0.07, "rev-vdW-DF2_prefactor_over_the_top_at_300_°C_per_s": "1.7e+13", "log10_rate_constant_per_s": {"rev-vdW-DF2": [6.2, 7.5, 8.4], "r²SCAN+rVV10": [4.8, 6.3, 7.4], "optB88-vdW": [6.4, 7.6, 8.5], "RPBE": [6.7, 7.9, 8.8], "range": [1.9, 1.6, 1.4], "range_without_RPBE": [1.6, 1.3, 1.1]}}, "backward": {"rev-vdW-DF2_zero_point_change_to_the_top_eV": -0.02, "rev-vdW-DF2_prefactor_over_the_top_at_300_°C_per_s": "5.8e+12", "log10_rate_constant_per_s": {"rev-vdW-DF2": [2.6, 4.4, 5.6], "r²SCAN+rVV10": [1.6, 3.6, 4.9], "optB88-vdW": [2.3, 4.1, 5.4], "RPBE": [0.6, 2.8, 4.2], "range": [2.0, 1.6, 1.4], "range_without_RPBE": [1.0, 0.8, 0.7]}}}, "in_rev-vdW-DF2": {"apart": {"AlH(N(CH3)2)*": "Al to 4 Al and 1 Ni; N to 1 Al; H to 1 Al", "AlH*": "Al to 4 Al", "N(CH3)2*": "N to 2 Al"}, "along_the_path": {"before": {"eV_against_the_top_on_the_structures_mesh": -0.51, "parting_Al1–N6_Å": 2.01, "bonded": "Al to 4 Al and 1 Ni; N to 1 Al; H to 1 Al"}, "top": {"eV_against_the_top_on_the_structures_mesh": 0.0, "parting_Al1–N6_Å": 2.9, "bonded": "Al to 4 Al; N to 1 Al; H to 1 Al"}, "after": {"eV_against_the_top_on_the_structures_mesh": -0.55, "parting_Al1–N6_Å": 3.59, "bonded": "Al to 4 Al; N to 2 Al; H to 1 Al"}}, "at_the_top": {"bonds_to_the_slab_Å": {"Al1–Al(s)": [2.67, 2.69, 2.72, 2.87], "N6–Al(s)": [1.9], "H11–Al(s)": [1.68]}, "own_bonds_Å": {"C2–N6": 1.46, "N6–C7": 1.46, "Al1–H11": 1.83}, "bader_charge_e": -1.24, "bader_charges_e": {"Al1": 0.46, "C2": 0.32, "N6": -1.39, "C7": 0.32}, "work_function_eV": {"clean": 4.22, "with_it": 3.99}, "largest_move_of_a_slab_atom_Å": 0.19, "wavenumbers_cm-1": "132i 95 107 137 175 187 199 212 253 275 295 490 521 924 1025 1026 1058 1103 1113 1204 1376 1387 1398 1407 1413 1424 1441 2841 2846 2890 2895 2906 2961", "structure_Å": "Al1 0.00 0.00 1.84; C2 2.91 -1.04 2.78; H3 3.91 -1.19 3.22; H4 2.19 -0.93 3.63; H5 2.63 -1.94 2.23; N6 2.89 0.14 1.92; C7 3.29 1.29 2.71; H8 3.20 2.24 2.14; H9 2.64 1.41 3.60; H10 4.34 1.21 3.06; H11 -1.79 -0.34 1.63; Al(s) -0.20 2.06 0.15; Al(s) 2.29 0.36 0.13; Al(s) -1.93 -0.36 -0.05; Al(s) 0.56 -1.98 0.11"}}, "run_times": ["a search for a fragment's poses with the learned potential PET-MAD (95 atoms): 595 s on 16 vCPUs (AMD EPYC).", "a search for a step's saddles with the learned potential PET-MAD (95 atoms): 1,235 s on 16 vCPUs (AMD EPYC).", "rev-vdW-DF2 search for a saddle and its ends in our DFT code, with the learned potential PET-MAD choosing the steps (95 atoms): 1,082 s on 16 vCPUs (Intel Xeon).", "rev-vdW-DF2 relaxation of a slab in our DFT code (84 atoms): 53 s on 16 vCPUs (Intel Xeon).", "rev-vdW-DF2 single point on a slab in our DFT code, with a search for lower electronic states, 3 runs (84 to 95 atoms): 25 to 516 s each on 16 vCPUs (AMD EPYC, Intel Xeon).", "r²SCAN+rVV10 single point on a slab in our DFT code, with a search for lower electronic states, 2 runs (84 to 95 atoms): 109 to 214 s each on 16 vCPUs (AMD EPYC, Intel Xeon).", "optB88-vdW single point on a slab in our DFT code, with a search for lower electronic states, 2 runs (84 to 95 atoms): 37 to 58 s each on 16 vCPUs (AMD EPYC, Intel Xeon).", "RPBE single point on a slab in our DFT code, with a search for lower electronic states, 2 runs (84 to 95 atoms): 40 to 58 s each on 16 vCPUs (Intel Xeon).", "searches for saddles and their ends with a learned potential, and not DFT (95 atoms): 10 s on one shared H100.", "rev-vdW-DF2 force constants of an adsorbate by finite differences in our DFT code, 2 runs (95 atoms): 1,476 to 1,836 s each on 16 vCPUs (Intel Xeon)."]}